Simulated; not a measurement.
{"formula": "TlCoSbF6", "space_group": "P3", "property": "band gap", "method": {"name": "HSE06, without phonons or spin–orbit coupling, but for the values that name the coupling", "program": "dft", "known_error": "In our tests on 44 magnetic insulators of 3d metals, HSE06 missed the measured gap, mostly an edge of absorption, by 0.7 eV on average, and was usually too wide."}, "notes": ["The least direct gap is taken within one spin.", "HSE06's band edges were sought on its k-mesh, at points where the ground state's bands lie at or near their edges, and where its own levels pointed to a narrower gap. So a place that symmetry doesn't fix is usually taken from those bands, and is only rough.", "Excitations within a partly filled d shell can absorb light far below this gap.", "That is with the moments along c, and is only an estimate, since a magnet's band edges may be other states in the two methods.", "Coordinates of k are in the reciprocal axes of the conventional cell.", "The remaining notes are on the crystal's structure and ground state.", "r²SCAN+U can choose the wrong magnetic order, or give one to a crystal that really has none."], "caution": "The crystal's structure or ground state is in some doubt; see the notes after the results.", "structure": {"cell": {"a": 5.772, "c": 5.363}, "sites": [["Tl", "1a", 0, 0, 0], ["Co", "1b", "1/3", "2/3", 0.4574], ["Sb", "1c", "2/3", "1/3", 0.525], ["F", "3d", 0.0651, 0.3396, 0.638], ["F", "3d", 0.4444, 0.4094, 0.2738]], "relaxed_in": "r²SCAN+U (U = 2.3 eV on Co)", "starting_structure": "a calculated one from the Alexandria database"}, "values": {"band_gap_eV": 4.81, "gap_type": "indirect, but nearly direct", "valence_top_at": "near k = (0.31, 0.33, 0.37)", "conduction_bottom_at": "K", "least_direct_gap_eV": 4.84, "least_direct_gap_at": "K", "band_gap_with_spin_orbit_eV": 4.79, "sizes_of_the_largest_moments_within_atomic_spheres_μB": {"Co": 2.63}}, "ground_state": {"method": "r²SCAN+U", "program": "dft", "energy_above_hull_meV_per_atom": 82, "band_gap_eV": 3.76, "band_gap_with_spin_orbit_eV": 3.74, "magnetic_order": "ferromagnetic", "kind_of_order_is_decided_in_this_method": false}, "notes_on_the_results": {"notes": ["Both edges belong to the minority spin.", "The gap with spin–orbit coupling is HSE06's, less the 0.02 eV that the coupling takes from the gap in r²SCAN+U on this structure.", "The remaining notes are on the crystal's structure and ground state.", "The crystal's relaxation began in space group P1 with 9 atoms in the primitive cell, and ended within 0.03 Å of the higher symmetry of space group P3.", "The magnetic order is undecided, since the lowest states are too close to rank with confidence.", "The gap depends on the order: in r²SCAN+U and on the same k-points, another state, with opposed spins and no net moment, has a gap that is 0.10 eV wider."]}, "run_times": {"this_property": ["HSE06 single point with band energies (9 atoms, 36 k-points, bands at 8 k-points, spin-polarised): 65 s on 16 vCPUs (Intel Xeon)."]}}